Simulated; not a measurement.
{"formula": "Rb2SrGeCl6", "space_group": "P2_1/c", "property": "spin–orbit splittings at the band edges", "method": {"name": "r²SCAN with spin–orbit coupling", "program": "dft", "known_error": "In our tests on 11 semiconductors with no atom heavier than tellurium, r²SCAN's split-off energies were typically 5% under the measured ones (in Carrier and Wei, arXiv:cond-mat/0403409), while its gaps are usually too narrow, and its spin splittings have had only one test against measurement (Sakano et al., arXiv:1205.3005)."}, "notes": ["The bands, and so the gap, were made self-consistent with spin–orbit coupling, with no atom moved.", "The crystal has an inversion, which with time reversal keeps every level twofold, so no band's spins are split.", "Coordinates of k are in the reciprocal axes of the conventional cell.", "The remaining notes are on the crystal's structure and ground state.", "The gap of a halide in r²SCAN+rVV10 is typically 25 to 35% too narrow, by our tests."], "values": {"r²SCAN_gap_without_the_coupling_eV": 4.17, "r²SCAN_gap_with_the_coupling_eV": 4.13, "valence_top_at": "zone-boundary point k = (0, 0.5, 0.5)", "conduction_bottom_at": "zone-boundary point k = (0.5, 0, 0)", "valence_spin_splitting_meV": 0, "valence_spin_splitting_coefficient_α_eV_Å": 0, "conduction_spin_splitting_meV": 0, "conduction_spin_splitting_coefficient_α_eV_Å": 0}, "structure": {"cell": {"a": 7.348, "b": 7.714, "c": 12.904, "beta": 124.21}, "sites": [["Rb", "4e", 0.2731, 0.0687, 0.7512], ["Sr", "2a", 0, 0, 0], ["Ge", "2d", 0.5, 0, 0.5], ["Cl", "4e", 0.173, 0.0176, 0.2598], ["Cl", "4e", 0.247, 0.6902, 0.0434], ["Cl", "4e", 0.3601, 0.208, 0.0451]], "relaxed_in": "r²SCAN+rVV10", "starting_structure": "a calculated one from the Alexandria database"}, "ground_state": {"method": "r²SCAN+rVV10", "program": "dft", "energy_above_hull_meV_per_atom": 56, "magnetic_order": "none"}, "notes_on_the_results": {"notes": ["Without the coupling, the conduction edge at the zone-boundary point k = (0.5, 0, 0) has three levels within 109 meV. With it, the second pair of levels there lies 58 meV higher than the first, and the third 158 meV higher. The closest fit to one threefold level has a split-off energy of 100 meV, with the reverse of the coupling's sign in p orbitals. That doesn't count as a value, since without the coupling another level lies only 177 meV beyond them, and may be among those pairs.", "Without the coupling, the valence edge isn't a threefold level that lies clear of the other bands, so it gets no split-off energy."]}, "run_times": {"this_property": ["r²SCAN single point (20 atoms, 18 k-points): 17 s on 4 vCPUs (Intel Xeon).", "r²SCAN single point (20 atoms, 72 k-points): 10 s on 16 vCPUs (Intel Xeon).", "r²SCAN single point with band energies, 2 runs (20 atoms, 18 k-points): 16 s (bands at 47 k-points) and 20 s (bands at 55 k-points) on 16 vCPUs (Intel Xeon).", "r²SCAN+SOC single point with band energies (20 atoms, 18 k-points, with a search for the band edges over many further k-points): 41 s on 16 vCPUs (Intel Xeon).", "Together these used 24 vCPU-minutes."]}}